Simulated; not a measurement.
{"material": "amorphous SiO₂/largely crystalline HfO₂ with an oxide layer of 75% V and 25% Ge", "family": "dipole layers between amorphous silica and largely crystalline hafnia", "design": {"dopant": "Ge", "codopant": "V", "share": 75}, "added_cations_1e14_per_cm2": {"Ge": 1.81, "V": 5.44}, "method": "Learned potentials made this structure. NEP89 quenched the two films, and PET-MAD relaxed them, and then, with every mass set to 25 u, melted the middle of the stack at 5000 K, held it at 3200 K for 4.5 ps, cooled it to 1400 K in 9 ps and then to 100 K, and relaxed it. r²SCAN at 500 eV (PAW, Γ point, dipole correction) then relaxed it for up to 12 steps, towards 0.12 eV/Å. Atoms tagged 0 stayed where the potentials put them, and those tagged 2 moved as one body. The undoped stacks' and crystalline oxides' values were calculated beforehand in the DFT code, with the same PAW files. A threshold shift is the vacuum step of a blank, which is the same stack with a layer of HfO₂, less this stack's.", "check_against_measurements": "This method missed its check: for six elements, differences between mean shifts were 0.32 V off, where 0.25 was allowed and predicting no change gives 0.44. That supports a large change's direction, and not its size. The other quantities are unchecked. No measured shift was compared for Ge. No measured shift was compared for V.", "limits": "There is no silicon channel, gate metal or fixed charge, and the layer was put at the interface by hand. The potentials have no explicit long-range electrostatics. PET-MAD's energies favour large dipoles more than r²SCAN's do, so it probably exaggerates differences between layers. The slab's free faces can set its gap. The melt's height is fixed by an assumed volume for each oxide, which the added thickness mostly repeats.", "note": "This is one small glass. Its step scatters from glass to glass by 0.6 to 1.2 V, depending on the layer, so only the mean of many is a prediction. A state's shares are as the DFT code divides it among the atoms, and another division would give other shares.", "zero_of_the_shifts": "The blank only adds HfO₂ to HfO₂, which should shift nothing, yet its vacuum step lies 0.26 ± 0.05 V from that of the stack with no layer, for an unknown cause. So the zero of these shifts is unsure by about that much, and those from the blank were mostly more negative than the measured ones.", "threshold_shift_of_all_cells_V": {"mean": -0.283, "standard_error": 0.065, "cells": 126, "mean_from_the_stack_with_no_layer": -0.012}, "r2SCAN": {"vacuum_step_hafnia_less_silica_eV": -1.323, "slab_gap_eV": 2.256, "highest_filled_state_shares": {"O": 0.96, "Si": 0.0, "Hf": 0.04, "V": 0.0, "Ge": 0.0}, "lowest_empty_state_shares": {"O": 0.25, "Si": 0.01, "Hf": 0.02, "V": 0.72, "Ge": 0.0}, "threshold_shift_V": 0.372, "largest_force_left_eV_per_angstrom": 0.112, "dopants": {"Ge": {"effective_coordination_number": 4.47, "oxygen_bond_angstrom": 1.814, "share_of_its_oxygens_on_Si": 0.3, "share_of_its_oxygens_on_Hf": 0.7}, "V": {"effective_coordination_number": 3.87, "oxygen_bond_angstrom": 1.716, "share_of_its_oxygens_on_Si": 0.21, "share_of_its_oxygens_on_Hf": 0.67}}, "Si_O_Si_bridges": 44, "oxygens_on_one_Si": 8, "O_O_bonds": 0}, "structure_from_the_learned_potentials": {"cell_angstrom": [10.5, 10.5, 30.0], "elements": "O O O O Si O O Si O O O Si O O Si O O Si O O O O O O O O O O Si O Si O Si O O Si O Si O O O O Si O Si O O Si O O Si Si Si O O Si O O O O O Si Si O Si Si O Si Si Si O O O O O O O O O O Hf Hf Hf Hf Hf O Hf O O Hf Hf O O O O O O O O Hf O O O Hf Hf O Hf O O Hf Hf O Hf O O Hf O O O O O O Hf O O Hf Hf Hf O O Hf Hf Hf O Hf O O O O O O O O O O V O O O O O O O V O O V V O O O O O O O V V Ge Ge O O", "tags": "010000101011000010001100101101100111011101101010101010001111111000110110212121212221211122121222221122121221111222212111122112112111222211111221111111111111111111111111111", "positions_angstrom": [[1.927, 1.31, 7.774], [6.443, 6.536, 12.435], [3.949, 4.829, 6.003], [0.362, 1.265, 5.653], [1.901, 1.433, 6.141], [4.692, 8.739, 5.519], [3.911, 8.626, 11.916], [2.369, 4.428, 6.133], [1.188, 1.357, 12.139], [0.579, 6.617, 7.577], [0.656, 6.26, 11.998], [5.535, 5.36, 11.778], [9.398, 4.539, 7.354], [5.057, 4.369, 8.204], [8.849, 8.543, 6.198], [2.846, 0.21, 5.627], [0.828, 9.276, 12.446], [0.757, 1.27, 8.89], [10.086, 7.746, 5.477], [2.122, 8.178, 5.998], [9.288, 0.248, 11.919], [8.684, 5.453, 11.888], [7.41, 8.107, 5.566], [7.438, 3.297, 8.579], [5.093, 2.594, 9.926], [5.612, 6.641, 6.812], [4.781, 7.898, 9.589], [2.246, 7.335, 10.202], [5.364, 5.053, 6.773], [0.036, 3.656, 12.08], [3.484, 3.798, 13.073], [6.166, 9.104, 7.637], [8.04, 3.655, 7.102], [2.638, 3.519, 11.723], [0.294, 5.367, 9.679], [8.795, 8.272, 9.401], [9.86, 1.13, 8.086], [0.392, 0.068, 11.581], [3.294, 2.562, 14.108], [0.918, 2.597, 9.827], [2.357, 2.89, 5.579], [8.255, 9.744, 9.802], [7.946, 6.896, 11.9], [6.804, 4.389, 6.292], [1.215, 2.805, 11.418], [1.598, 4.3, 7.588], [4.682, 0.876, 11.985], [5.981, 8.136, 6.329], [7.09, 1.317, 10.916], [1.528, 5.65, 5.378], [5.493, 1.228, 10.626], [9.491, 1.085, 6.499], [6.045, 3.749, 9.315], [8.904, 10.156, 6.047], [3.611, 9.394, 7.825], [0.962, 7.053, 6.059], [5.04, 4.139, 12.738], [10.263, 7.946, 10.017], [7.83, 7.314, 10.308], [0.752, 0.04, 9.978], [6.356, 4.769, 10.516], [7.864, 10.43, 11.221], [3.748, 7.493, 10.772], [8.875, 8.168, 7.773], [4.966, 9.235, 8.716], [0.256, 5.11, 8.092], [4.147, 6.032, 11.305], [10.112, 5.125, 12.531], [3.306, 9.262, 6.225], [0.763, 6.755, 10.455], [5.201, 0.023, 9.605], [8.444, 2.309, 6.279], [2.602, 6.595, 24.56], [2.696, 5.176, 20.928], [2.597, 1.346, 24.563], [4.659, 2.864, 19.18], [6.099, 9.035, 24.618], [7.97, 9.693, 19.417], [4.346, 1.385, 22.608], [7.642, 3.081, 20.218], [9.6, 5.224, 23.088], [4.35, 2.638, 24.193], [0.851, 7.887, 24.19], [7.852, 5.045, 20.296], [7.848, 7.888, 24.19], [3.084, 3.884, 16.359], [6.272, 5.774, 17.235], [5.259, 9.206, 17.094], [7.849, 1.388, 22.608], [0.85, 2.637, 24.191], [1.014, 4.205, 20.379], [2.6, 9.036, 24.622], [2.278, 6.539, 16.387], [0.851, 4.109, 22.802], [0.846, 1.386, 22.606], [2.6, 3.786, 24.62], [9.598, 6.592, 24.56], [7.847, 6.637, 22.606], [0.642, 7.513, 14.427], [10.452, 2.832, 17.504], [6.098, 6.594, 24.56], [9.6, 3.783, 24.614], [5.992, 5.5, 20.946], [2.602, 10.474, 23.094], [0.602, 10.349, 16.825], [6.099, 1.345, 24.563], [6.099, 5.224, 23.089], [4.62, 8.382, 19.932], [9.761, 4.934, 20.991], [5.918, 9.572, 18.866], [4.068, 1.503, 20.529], [7.849, 9.36, 22.802], [6.1, 10.474, 23.093], [9.6, 9.032, 24.614], [6.1, 3.786, 24.617], [7.868, 1.203, 20.39], [4.347, 6.635, 22.603], [9.644, 1.092, 17.31], [6.07, 3.656, 17.053], [9.011, 3.731, 16.392], [7.181, 7.771, 17.933], [4.349, 4.108, 22.803], [4.349, 7.886, 24.19], [9.94, 5.127, 14.139], [4.838, 5.89, 15.684], [7.85, 2.638, 24.191], [2.701, 9.287, 19.268], [3.944, 10.111, 15.985], [4.35, 9.358, 22.804], [2.553, 0.029, 20.998], [1.004, 6.755, 17.818], [4.242, 6.396, 20.308], [9.601, 10.474, 23.091], [0.853, 9.36, 22.804], [2.6, 5.223, 23.09], [7.849, 4.11, 22.801], [6.649, 1.148, 18.389], [9.708, 0.447, 20.986], [0.779, 2.92, 15.278], [1.033, 10.468, 19.076], [4.768, 5.942, 18.506], [9.6, 1.342, 24.563], [0.848, 6.635, 22.606], [2.176, 7.357, 19.382], [2.418, 9.25, 17.236], [9.057, 5.246, 15.635], [6.022, 0.43, 20.87], [6.766, 9.541, 12.094], [4.502, 1.462, 16.523], [2.874, 5.098, 13.897], [8.802, 7.886, 12.889], [7.502, 5.858, 15.528], [10.119, 9.762, 15.087], [3.266, 5.369, 15.586], [8.966, 7.131, 19.798], [10.427, 2.537, 19.589], [10.27, 8.636, 13.762], [5.461, 2.288, 17.754], [2.18, 2.43, 20.55], [2.094, 0.491, 15.348], [9.897, 6.249, 16.693], [1.695, 1.848, 17.32], [7.732, 5.191, 18.409], [4.752, 9.688, 14.276], [0.844, 4.819, 18.485], [2.244, 2.283, 15.551], [8.662, 8.265, 18.674], [0.823, 1.116, 20.459], [5.056, 9.756, 12.592], [10.23, 8.534, 17.797], [4.156, 0.236, 18.976]]}, "structure_after_r2SCAN": {"cell_angstrom": [10.5, 10.5, 30.0], "elements": "O O O O Si O O Si O O O Si O O Si O O Si O O O O O O O O O O Si O Si O Si O O Si O Si O O O O Si O Si O O Si O O Si Si Si O O Si O O O O O Si Si O Si Si O Si Si Si O O O O O O O O O O Hf Hf Hf Hf Hf O Hf O O Hf Hf O O O O O O O O Hf O O O Hf Hf O Hf O O Hf Hf O Hf O O Hf O O O O O O Hf O O Hf Hf Hf O O Hf Hf Hf O Hf O O O O O O O O O O V O O O O O O O V O O V V O O O O O O O V V Ge Ge O O", "tags": "010000101011000010001100101101100111011101101010101010001111111000110110212121212221211122121222221122121221111222212111122112112111222211111221111111111111111111111111111", "positions_angstrom": [[1.927, 1.31, 7.774], [6.513, 6.49, 12.454], [3.949, 4.829, 6.003], [0.362, 1.265, 5.653], [1.901, 1.433, 6.141], [4.692, 8.739, 5.519], [3.939, 8.621, 11.886], [2.369, 4.428, 6.133], [1.24, 1.299, 12.139], [0.579, 6.617, 7.577], [0.714, 6.235, 11.98], [5.587, 5.337, 11.784], [9.398, 4.539, 7.354], [5.057, 4.369, 8.204], [8.849, 8.543, 6.198], [2.846, 0.21, 5.627], [0.875, 9.223, 12.41], [0.757, 1.27, 8.89], [10.086, 7.746, 5.477], [2.122, 8.178, 5.998], [9.331, 0.204, 11.918], [8.749, 5.379, 11.948], [7.41, 8.107, 5.566], [7.438, 3.297, 8.579], [5.134, 2.582, 9.945], [5.612, 6.641, 6.812], [4.811, 7.881, 9.572], [2.297, 7.286, 10.176], [5.364, 5.053, 6.773], [0.144, 3.62, 12.111], [3.586, 3.681, 13.058], [6.166, 9.104, 7.637], [8.04, 3.655, 7.102], [2.735, 3.413, 11.708], [0.305, 5.352, 9.677], [8.84, 8.238, 9.403], [9.86, 1.13, 8.086], [0.427, 0.026, 11.565], [3.444, 2.429, 14.085], [0.937, 2.577, 9.84], [2.357, 2.89, 5.579], [8.293, 9.703, 9.799], [8.02, 6.83, 11.921], [6.804, 4.389, 6.292], [1.286, 2.747, 11.423], [1.598, 4.3, 7.588], [4.756, 0.846, 12.004], [5.981, 8.136, 6.329], [7.14, 1.279, 10.906], [1.528, 5.65, 5.378], [5.54, 1.212, 10.633], [9.491, 1.085, 6.499], [6.052, 3.75, 9.311], [8.904, 10.156, 6.047], [3.611, 9.394, 7.825], [0.962, 7.053, 6.059], [5.124, 4.082, 12.718], [10.32, 7.931, 9.999], [7.916, 7.253, 10.33], [0.765, 0.023, 9.96], [6.385, 4.778, 10.496], [7.91, 10.392, 11.213], [3.79, 7.468, 10.76], [8.875, 8.168, 7.773], [4.966, 9.235, 8.716], [0.256, 5.11, 8.092], [4.202, 6.026, 11.333], [10.207, 5.086, 12.545], [3.306, 9.262, 6.225], [0.808, 6.731, 10.438], [5.208, 0.01, 9.619], [8.444, 2.309, 6.279], [2.752, 6.4, 24.512], [2.842, 4.982, 20.882], [2.748, 1.151, 24.515], [4.801, 2.663, 19.125], [6.249, 8.84, 24.57], [8.103, 9.471, 19.378], [4.497, 1.19, 22.56], [7.786, 2.872, 20.182], [9.75, 5.029, 23.04], [4.5, 2.443, 24.145], [1.001, 7.692, 24.142], [7.988, 4.83, 20.264], [7.998, 7.693, 24.142], [3.238, 3.734, 16.333], [6.392, 5.592, 17.195], [5.37, 8.993, 17.055], [7.999, 1.193, 22.56], [1.0, 2.442, 24.143], [1.16, 4.009, 20.363], [2.75, 8.841, 24.574], [2.344, 6.367, 16.383], [1.001, 3.914, 22.754], [0.996, 1.192, 22.558], [2.75, 3.592, 24.572], [9.748, 6.397, 24.512], [7.997, 6.442, 22.558], [0.793, 7.437, 14.369], [10.639, 2.675, 17.485], [6.248, 6.399, 24.512], [9.75, 3.588, 24.566], [6.129, 5.292, 20.905], [2.752, 10.279, 23.046], [0.741, 10.187, 16.796], [6.249, 1.15, 24.515], [6.25, 5.029, 23.041], [4.773, 8.177, 19.875], [9.9, 4.737, 20.948], [6.059, 9.367, 18.812], [4.22, 1.304, 20.482], [7.999, 9.166, 22.754], [6.25, 10.279, 23.045], [9.75, 8.837, 24.566], [6.25, 3.591, 24.569], [8.01, 0.999, 20.338], [4.498, 6.44, 22.555], [9.817, 0.949, 17.293], [6.206, 3.464, 16.994], [9.213, 3.599, 16.381], [7.318, 7.565, 17.865], [4.499, 3.914, 22.755], [4.499, 7.691, 24.142], [10.117, 5.08, 14.163], [4.941, 5.766, 15.658], [8.0, 2.443, 24.143], [2.854, 9.101, 19.226], [4.073, 9.933, 15.962], [4.5, 9.164, 22.756], [2.723, -0.178, 20.952], [1.099, 6.576, 17.827], [4.387, 6.197, 20.263], [9.751, 10.279, 23.043], [1.004, 9.165, 22.756], [2.75, 5.028, 23.042], [7.999, 3.915, 22.753], [6.798, 0.957, 18.332], [9.856, 0.25, 20.932], [0.945, 2.767, 15.241], [1.198, 10.301, 19.038], [4.887, 5.736, 18.461], [9.75, 1.147, 24.515], [0.999, 6.44, 22.558], [2.306, 7.178, 19.356], [2.547, 9.089, 17.201], [9.191, 5.115, 15.635], [6.164, 0.234, 20.823], [6.826, 9.485, 12.069], [4.616, 1.287, 16.48], [2.954, 4.954, 13.901], [8.882, 7.823, 12.903], [7.613, 5.642, 15.474], [10.209, 9.639, 15.083], [3.372, 5.228, 15.581], [9.143, 6.925, 19.702], [10.582, 2.358, 19.563], [10.371, 8.545, 13.743], [5.603, 2.096, 17.701], [2.334, 2.232, 20.514], [2.229, 0.33, 15.299], [9.943, 6.161, 16.73], [1.879, 1.699, 17.302], [7.829, 5.005, 18.389], [4.897, 9.575, 14.252], [0.965, 4.641, 18.469], [2.4, 2.113, 15.523], [8.805, 8.067, 18.595], [0.969, 0.933, 20.415], [5.124, 9.709, 12.562], [10.374, 8.403, 17.768], [4.31, 0.037, 18.929]]}, "run_times": ["melt and quench of 2 cells with the learned potential PET-MAD, 64 runs (171 atoms): 2,425 to 5,981 s each on 4 vCPUs (AMD EPYC, Intel Xeon).", "r²SCAN relaxation, 128 runs (171 atoms): 120 to 1,253 s each on 16 vCPUs (AMD EPYC, Intel Xeon).", "HSE06 single point, 4 runs (171 atoms): 640 to 1,909 s each on 16 vCPUs (AMD EPYC, Intel Xeon)."]}